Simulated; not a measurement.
{"formula": "NbCr2Pt8", "space_group": "Immm", "property": "magnetic ground state among collinear orders", "method": {"name": "r²SCAN", "program": "dft", "known_error": "On metals of V to Ni other than oxides and halides in our tests, it told rightly whether a magnet has a net moment or is an antiferromagnet in 82 of 96, made strong magnets' net moments 14% too large on average, and gave moments to 13 of 22 that have no magnetic order. Its competing phases and elements may have used any of our builds. Put on one zero, their energies agreed within 0.13 meV per atom in nine of ten, but about one magnetic run in fifty ended in another state."}, "notes": ["The moments are spins alone, and a site's is that within a sphere whose radius is about 0.4 of its atom's shortest bond.", "The values with spin–orbit coupling rest on a further run, with no atom moved and the spins started along c. All the others leave it out.", "r²SCAN puts the magnetic metals Cr, Fe and Co too low in energy beside many of their compounds, so one that has been made can seem unstable, most of all where that element is among its competing phases.", "Plain r²SCAN's moments in the antiferromagnetic metals that we tested were about right where the measured ones are large, but 1 to 2 μB too high where those are about 2 μB or less. Plain r²SCAN also gives moments, small or large, to many metals that have no magnetic order."], "caution": "Some of these results are doubtful; see the notes after them.", "values": {"magnetic_order": "antiferromagnetic", "kind_of_order_is_decided_in_this_method": true, "net_moment_μB_per_formula_unit": 0.0, "site_moments_μB": {"Cr": [2.98, -2.98]}, "with_spin_orbit": {"sizes_of_spin_moments_μB": {"Cr": 2.98}}, "without_it_on_the_same_k_points": {"sizes_of_spin_moments_μB": {"Cr": 2.99}}, "list_of_orders": [{"order": "the ground state's order (spins opposed in 1/3 of the Cr–Cr pairs at 3.88 Å and none at 4.73 Å)", "energy_meV_per_magnetic_atom": -47}, {"order": "spins opposed in 1/3 of the Cr–Cr pairs at 3.88 Å and all at 4.73 Å", "energy_meV_per_magnetic_atom": -41}, {"order": "spins opposed in 2/3 of the Cr–Cr pairs at 3.88 Å and half at 4.73 Å", "energy_meV_per_magnetic_atom": -33}, {"order": "spins opposed in 1/3 of the Cr–Cr pairs at 3.88 Å and half at 4.73 Å", "energy_meV_per_magnetic_atom": -21}, {"order": "spins opposed in all of the Cr–Cr pairs at 3.88 Å and half at 4.73 Å", "energy_meV_per_magnetic_atom": -16.8}, {"order": "parallel spins", "energy_meV_per_magnetic_atom": 0}]}, "structure": {"cell": {"a": 3.86, "b": 7.703, "c": 11.723}, "sites": [["Nb", "2a", 0, 0, 0], ["Cr", "4i", 0, 0, 0.3376], ["Pt", "4h", 0, 0.2332, 0.5], ["Pt", "4j", 0.5, 0, 0.1633], ["Pt", "8l", 0, 0.2576, 0.1651]], "relaxed_in": "r²SCAN", "starting_structure": "a calculated one from the Alexandria database"}, "ground_state": {"method": "r²SCAN", "program": "dft", "energy_above_hull_meV_per_atom": 84}, "notes_on_the_results": {"notes": ["By their coarse meshes of k-points, the list's energies can be several meV off.", "Spins are opposed in all of the Cr–Cr pairs at 3.81 Å and in none at 3.86 Å. The spins form (001) layers 2.0 to 3.8 Å apart, two up and two down.", "This is the lowest state found from nine collinear starts. The list's distances and energies, per Cr, are from rougher runs with fewer k-points, on the structure relaxed from parallel spins. With the two compared states relaxed and with the full k-points, this state lies 51 meV per Cr below parallel spins. The list leaves out further states, from −18.5 up."]}}